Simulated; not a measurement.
{"formula": "LiPbCrCl6", "space_group": "P-31c", "property": "relaxed structure and formation energy", "method": {"name": "r²SCAN+U (U = 1 eV on Cr)", "program": "dft", "known_error": "On oxides and halides with a U in our tests, it missed measured formation enthalpies by 0.03 eV per atom and volumes by 1% on average. Its competing phases and elements may have used any of our builds. Put on one zero, their energies agreed within 0.13 meV per atom in nine of ten, but about one magnetic run in fifty ended in another state."}, "notes": ["A learned potential took the relaxation's first steps, and DFT finished it. No distortion of lower symmetry was looked for, except any that an order of spins or orbitals brings, so the crystal may be unstable against one.", "The values with spin–orbit coupling rest on a further run, with no atom moved and the spins started along c. All the others leave it out. In our tests on four compounds of Pb, formation energies lay 0.12 eV per atom below measured enthalpies on average without the coupling, and 0.03 below with it.", "The hull is built from a list of measured and predicted phases of these elements, in the same method. Most of those were relaxed by a learned potential and then loosely by DFT, which in a few left the potential's cell as it was.", "The energies of the metals with a U, and of O₂, F₂ and Cl₂, each have a shift that is fitted to measured formation enthalpies.", "The formation energy is relative to bcc Li, fcc Pb, Cr's fitted energy and Cl₂'s fitted energy.", "Our list of phases has no other structure of this formula, so none was compared.", "Its gap is called direct or indirect in the zone of the magnetic cell, which is twice as large as the crystal's primitive cell and folds its bands.", "In our tests on five chlorides and bromides, the gap in r²SCAN with a U was up to 1.5 eV too narrow.", "r²SCAN+U can choose the wrong magnetic order, or give one to a crystal that really has none."], "structure": {"cell": {"a": 6.405, "c": 12.243}, "sites": [["Li", "2c", "1/3", "2/3", 0.25], ["Pb", "2b", 0, 0, 0], ["Cr", "2d", "2/3", "1/3", 0.25], ["Cl", "12i", 0.02, 0.377, 0.6388]], "relaxed_in": "r²SCAN+U (U = 1 eV on Cr)", "before_relaxation": {"source": "a calculated one from the Alexandria database", "space_group": "P-31c", "cell": {"a": 6.458, "c": 12.289}, "sites": [["Li", "2c", "1/3", "2/3", 0.25], ["Pb", "2b", 0, 0, 0], ["Cr", "2d", "2/3", "1/3", 0.25], ["Cl", "12i", 0.0224, 0.3788, 0.6392]]}}, "values": {"formation_energy_eV_per_atom": -1.521, "energy_above_hull_meV_per_atom": 30, "band_gap_eV": 2.31, "gap_is_direct": false, "least_direct_gap_eV": 2.35, "density_g_per_cm3": 3.66, "volume_Å3_per_atom": 24.17, "magnetic_order": "antiferromagnetic", "kind_of_order_is_decided_in_this_method": true, "net_moment_μB_per_formula_unit": 0.0, "formation_energy_with_spin_orbit_eV_per_atom": -1.484, "band_gap_with_spin_orbit_eV": 2.23, "dimensions_of_bonding": 3, "is_polar": false, "nearest_neighbours_Å": {"Cr–Cl": 2.37, "Li–Cl": 2.53, "Pb–Cl": 2.9}, "neighbours": {"Li": "6 Cl at 2.53 Å [LiCl₆ octahedron, angles 79 to 95°]", "Pb": "6 Cl at 2.90 Å [PbCl₆ octahedron]", "Cr": "6 Cl at 2.37 Å [CrCl₆ octahedron, angles 85 to 94°]", "Cl": "1 Cr at 2.37 Å, 1 Li at 2.53 Å and 1 Pb at 2.90 Å"}, "shortest_distances_of_other_pairs_Å": {"Li–Cr": 3.7}, "lowest_mixture_of_other_formulas": [{"formula": "CrCl3", "space_group": "R-3", "share_of_atoms": 0.356, "formation_energy_eV_per_atom": -1.42, "structure_is_from": "the Materials Project"}, {"formula": "PbCl2", "space_group": "Pnma", "share_of_atoms": 0.333, "formation_energy_eV_per_atom": -1.383, "structure_is_from": "the Materials Project"}, {"formula": "Li5CrCl8", "space_group": "Cmmm", "share_of_atoms": 0.311, "formation_energy_eV_per_atom": -1.88, "structure_is_from": "the Materials Project"}], "energy_above_that_mixture_meV_per_atom": 30}, "notes_on_the_results": {"notes": ["The lowest orders that were compared lie within 1 meV per magnetic atom of each other, so in this method the crystal would order only below about 10 K, if at all, unless other pairs of spins couple more strongly.", "Through its 6 Cl, Li shares edges with 3 Cr, and corners with 6 Pb. Through its 6 Cl, Pb shares corners with 6 Li and 6 Cr. Through its 6 Cl, Cr shares edges with 3 Li, and corners with 6 Pb.", "Occupations of the d shells' natural orbitals, out of 1 for each spin, with U = 1 eV on Cr: Cr, majority 0.98 × 3, 0.37 × 2 and minority 0.25 × 2, 0.08 × 3."]}, "run_times": {"relaxation_and_ground_state": ["The learned potential PET-OMat, first guess at the structure, which DFT may not use (18 atoms): 11 s on 4 vCPUs (AMD EPYC).", "r²SCAN+U single point, 4 runs (18 atoms, 32 k-points): from 13 s (light settings) to 26 s (spin-polarised) on 4 vCPUs (Intel Xeon), summing to 74 s.", "r²SCAN+U single point, 6 runs (spin-polarised): from 15 s (36 atoms, 16 k-points, light settings) to 59 s (36 atoms, 54 k-points) on 16 vCPUs (Intel Xeon), summing to 2.5 min.", "r²SCAN+U relaxation (18 atoms, 32 k-points, spin-polarised, 4 steps): 14 s on 16 vCPUs (Intel Xeon).", "r²SCAN+U single point with band energies, 4 runs (36 atoms, spin-polarised): from 32 s (12 k-points, bands at 10 k-points) to 2.4 min (54 k-points, bands at 47 k-points) on 16 vCPUs (Intel Xeon), summing to 5.1 min.", "r²SCAN+U+SOC single point with band energies (36 atoms, 12 k-points, bands at 10 k-points): 97 s on 16 vCPUs (Intel Xeon).", "Together these used 2.6 vCPU-hours."]}}